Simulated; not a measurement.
{"series": "Capture at the levels of H_i in hafnon, HfSiO₄", "what_changes": "the charge", "about": "These values are gathered from the members' own records, and the series may have further members that aren't given here. A pair of members is compared in the methods that have both. The methods disagree on it if two put it in opposite orders, each by more than any stated margin, and it's otherwise too close to tell if one is within that margin. Signs are counted likewise. A percentage is null where the mean size is within the margin. Agreement between methods doesn't show that they're right.", "quantities": [{"quantity": "the level above the valence band, in eV", "methods_and_checks": ["DFT, in supercells of 120 to 224 sites, with the screened hybrid HSE06, r²SCAN with 1/ε∞ of exact exchange (DD-r²SCAN), the middle-range hybrid HISS and plain r²SCAN. Each has its own band edges and its own curves, along the line between the two charges' minima. A small v is a vacancy. HSE06's levels passed their lab check, missing 55 measured ones, mostly in Si, Ge and GaN, by 0.13 eV on average (10% of the gap), while HISS's and r²SCAN's failed it. HSE06's differences within a host missed by 0.14 eV, nearly their own mean size, its only three in oxides were about 0.4 eV too shallow, and no gate oxide or silicon nitride was checked."], "members": [{"member": "(+1/0)", "note": "0 is never the stable charge. Its own record has further notes.", "HSE06": 6.11, "DD-r²SCAN": 6.84, "HISS": 6.89, "r²SCAN": 5.1}, {"member": "(0/-1)", "note": "0 is never the stable charge. Its own record has further notes.", "HSE06": 3.4, "DD-r²SCAN": 4.26, "HISS": 4.11, "r²SCAN": 2.61}], "agreement": {"margin": 0.03, "all methods": {"on_each_member's_sign": {"agree": 2, "disagree": 0}, "on_each_pair's_order": {"disagree": 0}}, "DD-r²SCAN against HSE06": {"on_each_member's_sign": {"agree": 2, "disagree": 0}, "on_each_pair's_order": {"disagree": 0}, "mean_difference": 0.795, "mean_absolute_difference_as_percent_of_the_mean_size": 16.7, "mean_absolute_difference_in_changes_between_members_as_percent_of_their_mean_size": 4.8}, "HISS against HSE06": {"on_each_member's_sign": {"agree": 2, "disagree": 0}, "on_each_pair's_order": {"disagree": 0}, "mean_difference": 0.745, "mean_absolute_difference_as_percent_of_the_mean_size": 15.7, "mean_absolute_difference_in_changes_between_members_as_percent_of_their_mean_size": 2.6}, "r²SCAN against HSE06": {"on_each_member's_sign": {"agree": 2, "disagree": 0}, "on_each_pair's_order": {"disagree": 0}, "mean_difference": -0.9, "mean_absolute_difference_as_percent_of_the_mean_size": 18.9, "mean_absolute_difference_in_changes_between_members_as_percent_of_their_mean_size": 8.1}}}, {"quantity": "the mean of the two charges' relaxation energies, in eV", "methods_and_checks": ["DFT, in supercells of 120 to 224 sites, with the screened hybrid HSE06, r²SCAN with 1/ε∞ of exact exchange (DD-r²SCAN), the middle-range hybrid HISS and plain r²SCAN. Each has its own band edges and its own curves, along the line between the two charges' minima. A small v is a vacancy. These missed their lab check: 20 in HSE06, mostly in GaN, were too large by 0.17 eV on average (53% of their mean), as an offset and not a factor, though changes within a host were good to 28%."], "members": [{"member": "(+1/0)", "note": "0 is never the stable charge. Its own record has further notes. HSE06's and r²SCAN's rest on an extended curve.", "HSE06": 4.03, "DD-r²SCAN": 3.11, "HISS": 3.15, "r²SCAN": 3.74}, {"member": "(0/-1)", "note": "0 is never the stable charge. Its own record has further notes.", "HSE06": 2.26, "DD-r²SCAN": 2.49, "HISS": 2.58, "r²SCAN": 2.1}], "agreement": {"margin": 0.03, "all methods": {"on_each_member's_sign": {"agree": 2, "disagree": 0}, "on_each_pair's_order": {"disagree": 0}}, "DD-r²SCAN against HSE06": {"on_each_member's_sign": {"agree": 2, "disagree": 0}, "on_each_pair's_order": {"disagree": 0}, "mean_difference": -0.345, "mean_absolute_difference_as_percent_of_the_mean_size": 18.3, "mean_absolute_difference_in_changes_between_members_as_percent_of_their_mean_size": 65.0}, "HISS against HSE06": {"on_each_member's_sign": {"agree": 2, "disagree": 0}, "on_each_pair's_order": {"disagree": 0}, "mean_difference": -0.28, "mean_absolute_difference_as_percent_of_the_mean_size": 19.1, "mean_absolute_difference_in_changes_between_members_as_percent_of_their_mean_size": 67.8}, "r²SCAN against HSE06": {"on_each_member's_sign": {"agree": 2, "disagree": 0}, "on_each_pair's_order": {"disagree": 0}, "mean_difference": -0.225, "mean_absolute_difference_as_percent_of_the_mean_size": 7.2, "mean_absolute_difference_in_changes_between_members_as_percent_of_their_mean_size": 7.3}}}, {"quantity": "the classical barrier to capturing an electron, in eV, where the level is in the gap and the curves give one under 2.5", "methods_and_checks": ["DFT, in supercells of 120 to 224 sites, with the screened hybrid HSE06, r²SCAN with 1/ε∞ of exact exchange (DD-r²SCAN), the middle-range hybrid HISS and plain r²SCAN. Each has its own band edges and its own curves, along the line between the two charges' minima. A small v is a vacancy. These missed their lab check: half of 16 in HSE06 were 0.12 to 2.3 eV where the measured activation energy is under 0.09, so a high one doesn't show that the real capture is slow."], "members": [{"member": "(+1/0)", "note": "0 is never the stable charge. Its own record has further notes. HSE06's is 0.4 to 0.7, by where the extension begins. DD-r²SCAN's, HISS's and r²SCAN's rest on an extended curve."}, {"member": "(0/-1)", "note": "0 is never the stable charge. Its own record has further notes. DD-r²SCAN's rests on an extended curve."}]}, {"quantity": "the classical barrier to capturing a hole, in eV, where the level is in the gap and the curves give one under 2.5", "methods_and_checks": ["DFT, in supercells of 120 to 224 sites, with the screened hybrid HSE06, r²SCAN with 1/ε∞ of exact exchange (DD-r²SCAN), the middle-range hybrid HISS and plain r²SCAN. Each has its own band edges and its own curves, along the line between the two charges' minima. A small v is a vacancy. These missed their lab check: half of 16 in HSE06 were 0.12 to 2.3 eV where the measured activation energy is under 0.09, so a high one doesn't show that the real capture is slow."], "members": [{"member": "(+1/0)", "note": "0 is never the stable charge. Its own record has further notes."}, {"member": "(0/-1)", "note": "0 is never the stable charge. Its own record has further notes."}]}]}